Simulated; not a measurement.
{"formula": "LaZn3As3", "space_group": "Pnma", "property": "point defect", "of": {"defect": "La on Zn's site", "site": ["Zn", "4c", 0.0511, 0.25, 0.7655]}, "method": {"name": "r²SCAN supercell at one k-point, searched from several starting structures in PBEsol, corrected for its size, and set against HSE06's band edges", "program": "VASP 6.6.1, with our DFT code for the band edges and the permittivity, and pydefect 0.10.1 for the correction"}, "notes": ["Charges from +1 to −1 were calculated, in a supercell of 84 atoms whose images lie 11.6 Å apart. There, at one mean-value k-point, away from Γ, VASP relaxed twelve defect structures with PBEsol, and then, with r²SCAN, the best at each charge that the defect held. A relaxation stops, often at its first step in the second functional, once it is predicted to gain under 4 meV more in the first or 8 meV in the second, and that gain is counted. One that runs out of steps may have up to 50 meV left. The size correction (after Kumagai and Oba) uses a static permittivity of 23 to 32 by axis, from our DFT code's perturbation theory with r²SCAN. That functional gives this crystal a direct gap of only 0.50 eV, so the permittivity is a rough one, from a coarse k-mesh that avoids the points of high symmetry. Of three sites it is on the one that is lowest at a charge of +1, by 0.55 and 0.85 eV in PBEsol. Its other charges were started only there, and on another site its levels may differ.", "Only the nearest neighbours are listed, so longer bonds may be left out."], "caution": "Some of these results are doubtful; see the notes after them.", "structure": {"cell": {"a": 12.613, "b": 4.1, "c": 11.563}, "sites": [["La", "4c", 0.1622, 0.25, 0.0602], ["Zn", "4c", 0.0511, 0.25, 0.7655], ["Zn", "4c", 0.2211, 0.25, 0.3485], ["Zn", "4c", 0.4339, 0.25, 0.9643], ["As", "4c", 0.138, 0.25, 0.5664], ["As", "4c", 0.3543, 0.25, 0.7634], ["As", "4c", 0.4139, 0.25, 0.382]], "relaxed_in": "r²SCAN", "starting_structure": "a measured one from the Crystallography Open Database"}, "values": {"host_band_gap_eV": 0.44, "stable_charges": [1, 0], "further_charges_may_be_stable": true, "transition_levels": [{"charges": "+1/0", "above_valence_band_eV": 0.44, "below_conduction_band_eV": 0.01, "kind": "shallow donor"}], "formation_energy_with_fermi_level_at_valence_band_top_eV": {"+1": 1.32, "0": 1.76}, "formation_energy_with_fermi_level_in_mid_gap_eV": 1.54, "growth_for_these_energies": {"favours_the_defect": "most", "chemical_potentials_from_elements_at_0_K_eV": {"La": -3.05, "Zn": -0.03}, "in_equilibrium_with": ["solid LaAs from the Materials Project", "solid LaZn₁₃ from the Materials Project"]}, "opposite_growth": {"chemical_potentials_from_elements_at_0_K_eV": {"La": -3.71, "Zn": -0.22}, "in_equilibrium_with": ["solid Zn₃As₂ from the Materials Project", "solid ZnAs₂ from the Materials Project"], "adds_to_formation_energy_eV": 0.48}}, "ground_state": {"method": "r²SCAN", "program": "our DFT code", "energy_above_hull_meV_per_atom": 0, "magnetic_order": "none"}, "notes_on_the_results": {"notes": ["Aligned by the mean electrostatic potential, HSE06's valence-band top lies 0.08 eV below r²SCAN's, and its conduction-band bottom 0.02 eV above r²SCAN's, whose gap is 0.35 eV with the supercell's settings. Unless it is said below, a deep level stays put while those edges move, so its depth changes by that edge's shift.", "The level (+1/0) is shallow: no deeper state of its electron was found by a search that began in PBEsol, and a hydrogen-like model with a calculated band mass of 0.35 free-electron masses binds it by under 0.01 eV.", "At a charge of +1, it has 5 As at 2.77 to 3.21 Å and 1 Zn at 3.32 Å, where Zn had 4 As at 2.49 to 2.55 Å and 1 Zn at 3.04 Å, and lies 0.5 Å off the site.", "Where La has a partly filled d or f shell, its levels are less sure, since r²SCAN misplaces such a shell. Much of the conduction-band bottom lies on La, whose 4f levels r²SCAN misplaces, so the defect's levels are less sure than usual. At a charge of −1 the extra electrons spread widely from each of the search's usual starting structures that settled in PBEsol, whose conduction band lies too low. So four distorted starting structures were relaxed again at a k-point where that band lies 0.39 eV higher. None gave a settled structure with those electrons localised in the gap. A DX centre isn't ruled out.", "Another form of this crystal is 3 meV per atom lower, so this one may be unstable to a distortion that this supercell can't hold.", "The remaining notes are on the crystal's structure and ground state.", "In r²SCAN, a gap as narrow as this crystal's is often half the real one, or less."], "on_the_method": {"known_error": "This sort of defect wasn't checked systematically, but donors' levels deeper than 0.1 eV were 0.4 eV from measured ones on average, and anion vacancies' 0.6 eV; formation energies were 0.5 eV off for Schottky and Frenkel pairs, nearly all in halides, and a like calculation of neutral oxygen vacancies was 0.8 eV off."}}, "run_times": {"this_property": ["Our DFT code, r²SCAN single point (28 atoms, 20 k-points): 16 s on 4 vCPUs (Intel Xeon 6975P-C).", "Our DFT code, HSE06 single point with band energies (28 atoms, 24 k-points, bands at 1 k-point): 7.1 min on 32 vCPUs (Intel Xeon).", "Our DFT code, r²SCAN single point with band energies (28 atoms, 32 k-points, bands at 4 k-points): 42 s on 4 vCPUs (Intel Xeon).", "Our DFT code, r²SCAN DFPT permittivity and Born charges with their ground state (28 atoms, 12 k-points): 12 min on 16 vCPUs (Intel Xeon).", "Our DFT code, r²SCAN DFPT Γ-point phonons with their ground state (28 atoms, 12 k-points): 39 min on 16 vCPUs (Intel Xeon).", "pydefect, finite-size charge corrections, 11 runs: 2 to 3 s each on 4 vCPUs, summing to 24 s.", "Its runs, timed or not, include those on the perfect crystal, and any on an element, but not those behind its hull of competing phases."]}}